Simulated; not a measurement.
{"formula": "Ni3Al", "space_group": "P6_3/mmc", "property": "relaxed structure and formation energy", "method": {"name": "r²SCAN", "program": "dft", "known_error": "On magnetic metals in our tests, it missed measured formation enthalpies by 0.08 eV per atom and volumes by 2% on average. Its competing phases and elements may have used any of our builds. Put on one zero, their energies agreed within 0.13 meV per atom in nine of ten, but about one magnetic run in fifty ended in another state."}, "notes": ["A learned potential took the relaxation's first steps, and DFT finished it. No distortion of lower symmetry was looked for, except any that an order of spins or orbitals brings, so the crystal may be unstable against one.", "The hull is built from a list of measured and predicted phases of these elements, in the same method. Most of those were relaxed by a learned potential and then loosely by DFT, which in a few left the potential's cell as it was.", "In our tests the cohesive energies of 22 transition metals missed by 0.4 eV per atom on average, and a compound carries its elements' errors in proportion.", "The states at the Fermi level are averaged over about 0.1 eV.", "The formation energy is relative to ferromagnetic fcc Ni and fcc Al.", "The relaxed crystal is itself among the listed phases, one from the Materials Project."], "caution": "Some of these results are doubtful; see the notes after them.", "values": {"formation_energy_eV_per_atom": -0.405, "energy_above_hull_meV_per_atom": 19, "cohesive_energy_eV_per_atom": 4.79, "band_gap_eV": 0.0, "states_at_fermi_level_per_eV_per_atom": 0.69, "unenhanced_sommerfeld_coefficient_mJ_per_K2_per_mol_of_atoms": 1.63, "density_g_per_cm3": 7.66, "volume_Å3_per_atom": 11.0, "magnetic_order": "antiferromagnetic", "kind_of_order_is_decided_in_this_method": false, "net_moment_μB_per_formula_unit": 0.0, "dimensions_of_bonding": 3, "is_polar": false, "nearest_neighbours_Å": {"Ni–Ni": 2.47, "Ni–Al": 2.49}, "neighbours": {"Ni": "8 Ni (4 at 2.47, 2 at 2.48 and 2 at 2.55 Å) and 4 Al (2 at 2.49 and 2 at 2.51 Å) [anticuboctahedron]", "Al": "12 Ni (6 at 2.49 and 6 at 2.51 Å) [anticuboctahedron]"}, "shortest_distances_of_other_pairs_Å": {"Al–Al": 3.53}, "lowest_mixture_of_other_formulas": [{"formula": "Ni5Al", "space_group": "Cmmm", "share_of_atoms": 0.5, "formation_energy_eV_per_atom": -0.266, "structure_is_from": "Alexandria"}, {"formula": "Ni2Al", "space_group": "Pmma", "share_of_atoms": 0.5, "formation_energy_eV_per_atom": -0.515, "structure_is_by_analogy": true}], "energy_above_that_mixture_meV_per_atom": -15}, "measured": ["Measured on Ni75Al25 (Cu3Au type, Pm-3m): Sommerfeld coefficient 8.93 mJ/(K²·mol of atoms) (zero field, fit with spin-fluctuation term, low-temperature heat capacity).", "Measured on Ni3Al (Pm-3m): Sommerfeld coefficient 8.933 mJ/(K²·mol of atoms).", "Measured on Ni75Al25 (Cu3Au type, Pm-3m): Sommerfeld coefficient 8.93 mJ/(K²·mol of atoms) (zero field, fit with T^2 ln T spin-fluctuation term, heat capacity).", "Measured on Ni75Al25 (Cu3Au type, Pm-3m): band gap 0 eV (a metal, no gap).", "Measured on Ni3Al (phase not stated): band gap 0 eV (metallic, no gap).", "Measured on Ni3Al (L1_2, Pm-3m): cohesive energy 4.62 eV per atom.", "Measured on Ni3Al (Pm-3m): density 7.5 g/cm³.", "Measured on AlNi3 (Pm-3m): formation enthalpy -162 kJ/mol (solution calorimetry).", "Measured on Ni3Al (L1_2, Pm-3m): formation enthalpy -36.6 kcal/mol.", "Measured on Ni3Al (Pm-3m): formation enthalpy -153 kJ/mol (298 K, Knudsen effusion mass spectrometry).", "Measured on Ni3Al (Pm-3m): saturation moment per atom 0.0563 μB (magnetization measurement).", "Measured on Ni3Al (L12, Pm-3m): saturation moment per atom 0.0575 μB."], "structure": {"cell": {"a": 5.023, "c": 4.026}, "sites": [["Ni", "6h", 0.8356, 0.6712, 0.25], ["Al", "2c", "1/3", "2/3", 0.25]], "relaxed_in": "r²SCAN", "before_relaxation": {"source": "a calculated one from the Alexandria database", "space_group": "P6_3/mmc", "cell": {"a": 5.073, "c": 4.071}, "sites": [["Ni", "6h", 0.8353, 0.6706, 0.25], ["Al", "2c", "1/3", "2/3", 0.25]]}}, "notes_on_the_results": {"notes": ["The crystal lies 19 meV per atom above another structure of this formula, one from the Materials Project in space group Pm-3m. That structure has a formation energy of −0.424 eV per atom and 11.0 Å³ per atom, and is listed with 4 atoms in its primitive cell. On its own mesh of k-points, that structure's gap is zero in r²SCAN. The Materials Project or the COD lists a sample in that space group.", "The magnetic order is undecided, since the lowest states are too close to rank with confidence. DFT often gives a metal weak moments that the real one lacks, so this one's may not be real.", "In its magnetic order, a distortion strains the crystal by up to 0.3%, which is averaged out in the structure that is given."]}, "run_times": {"relaxation_and_ground_state": ["The learned potential PET-OMat, first guess at the structure, which DFT may not use (8 atoms): 13 s on 4 vCPUs (AMD EPYC).", "r²SCAN single point, 10 runs (8 atoms): from 7 s (640 k-points, light settings) to 30 s (640 k-points, spin-polarised, light settings) on 4 vCPUs (AMD EPYC), summing to 3.1 min.", "r²SCAN single point, 5 runs (16 atoms, spin-polarised): from 7 s (320 k-points, light settings) to 30 s (384 k-points, light settings) on 16 vCPUs (AMD EPYC), summing to 75 s.", "r²SCAN relaxation, 2 runs (spin-polarised, 5 steps): 7 s (8 atoms, 576 k-points) and 10 s (16 atoms, 210 k-points) on 16 vCPUs (AMD EPYC).", "r²SCAN single point, 2 runs (8 atoms, 640 k-points, spin-polarised, light settings): 83 s to 3.1 min each on 4 vCPUs (AMD EPYC).", "r²SCAN single point (8 atoms, 640 k-points, spin-polarised, light settings): 3.3 min on 16 vCPUs (AMD EPYC).", "r²SCAN single point with band energies (16 atoms, 600 k-points, bands at 236 k-points, spin-polarised): 47 s on 16 vCPUs (AMD EPYC).", "Together these used 2.0 vCPU-hours."]}}